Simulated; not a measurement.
{"formula": "GaHf3N2", "space_group": "P6_3/mmc", "property": "electric field gradients and quadrupole couplings", "method": {"name": "r²SCAN", "program": "dft", "known_error": "In our tests on 74 crystals, 83 quadrupole couplings of various elements lay typically 10% from the measured ones, and within 25% four times in five, though small ones can be far off."}, "notes": ["The gradients are for atoms at rest. Vzz is the tensor's principal value of largest size. A coupling is the size of eQVzz/h, for the isotope's tabulated quadrupole moment Q (Stone, IAEA, INDC(NDS)-0833, 2021). A site's number counts its element's sites in the structure's order.", "Spin–orbit coupling is left out, which can move the gradients at and beside Hf. In our tests it moved some heavy elements' by next to nothing, and Bi's in Bi₂Se₃ by over half."], "caution": "Some of these results are doubtful; see the notes after them.", "values": {"sites": {"Ga": {"Vzz_1e21_V_per_m2": -14.3, "asymmetry": 0.0, "Vzz_axis": "along c", "isotope": "69Ga", "quadrupole_coupling_size_MHz": 59.2, "highest_NQR_line_MHz": 29.6}, "Hf1": {"Vzz_1e21_V_per_m2": -0.47, "asymmetry": 0.0, "isotope": "177Hf", "quadrupole_coupling_size_MHz": 38.2, "highest_NQR_line_MHz": 8.19}, "Hf2": {"Vzz_1e21_V_per_m2": 6.16, "asymmetry": 0.0, "isotope": "177Hf", "quadrupole_coupling_size_MHz": 502, "highest_NQR_line_MHz": 107}, "N": {"Vzz_1e21_V_per_m2": -0.26, "asymmetry": 0.0, "isotope": "14N", "quadrupole_coupling_size_MHz": 0.129, "highest_NQR_line_MHz": 0.097}}}, "structure": {"cell": {"a": 3.181, "c": 19.28}, "sites": [["Ga", "2b", 0, 0, 0.25], ["Hf", "2a", 0, 0, 0], ["Hf", "4f", "1/3", "2/3", 0.1362], ["N", "4f", "1/3", "2/3", 0.5666]], "relaxed_in": "r²SCAN", "starting_structure": "a calculated one from the Open Quantum Materials Database"}, "ground_state": {"method": "r²SCAN", "program": "dft", "energy_above_hull_meV_per_atom": 52, "magnetic_order": "none"}, "notes_on_the_results": {"notes": ["By Löwdin's projections, Ga's p orbital along the axis of Vzz holds 1.03 electrons, and the two across it 0.64 each on average. These counts move charge from anions to cations, so they compare only between sites with like neighbours, and to about 0.03 electron. In our tests such counts followed large changes of a gradient, but not always those of about 10%.", "At Hf1, Hf2 and N, a coarser mesh of k-points may change the gradient by up to a quarter, or by 0.04 × 10²¹ V/m² where it is small."]}, "run_times": {"this_property": ["r²SCAN single point with electric field gradients (12 atoms, 1,600 k-points): 12 s on 16 vCPUs (AMD EPYC).", "r²SCAN single point with electric field gradients (12 atoms, 768 k-points): 23 s on 4 vCPUs (AMD EPYC).", "r²SCAN single point (12 atoms, 768 k-points): 33 s on 4 vCPUs (AMD EPYC).", "Together these used 6.9 vCPU-minutes."]}}